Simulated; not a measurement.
{"formula": "SrNi2IrGa4", "space_group": "R-3m", "property": "orbital make-up of the electronic states", "method": {"name": "r²SCAN, with Löwdin's projections of the states", "program": "our DFT code", "known_error": "In our tests on 61 crystals, our DFT code and VASP agreed within 0.05 eV on a centre and 1 point on a share nine times in ten, but another choice of orbitals often changes a share by 10 to 60% of itself, and typically moves a centre by 0.1 eV, or by 0.3 for an early metal's d and 0.7 for a metal's p."}, "notes": ["Our DFT code projects the states on free atoms' orbitals, made orthogonal by Löwdin's method, and our own script averages over energy, so counts and shares are approximate.", "A shell's centre is the mean energy of the middle 80% of its filled states, over all its element's atoms, and its marks are the means around their 10% and 90% points. Its count includes its share of the bonds, so a formally empty shell has one too.", "Energies are from the Fermi level, and states are counted down to −12 eV, or −17 for Ga 4s and Ga 4p. A shell may have gaps between its marks, so its centre is a mean and needn't be a level. Weight in a distant band can pull a mark far out, and the centre too.", "Densities of states are of both spins, and are converged to about 5%, except beside narrow peaks and in dips. Those at the Fermi level are averaged over about 0.1 eV, so beside a steep edge they take in its tail.", "The rest of the states lies in shells that aren't named, such as most elements' outer s, or in no orbital, as between the atoms. Most metals' empty p shells aren't projected on, so their neighbours' counts and shares take in part of that weight.", "The empty d shell of Sr is projected on for the shares, and not for the counts.", "The d shell of Sr is wide enough to take in part of the neighbours' states, so its weight at the Fermi level can be too high.", "These states are calculated without spin–orbit coupling, which would split Ir 5d."], "structure": {"cell": {"a": 4.094, "c": 28.516}, "sites": [["Sr", "3a", 0, 0, 0], ["Ni", "6c", 0, 0, 0.2232], ["Ir", "3b", 0, 0, 0.5], ["Ga", "6c", 0, 0, 0.1311], ["Ga", "6c", 0, 0, 0.409]], "relaxed_in": "r²SCAN", "starting_structure": "a calculated one from the Alexandria database"}, "values": {"filled_shells": {"Ni 3d": {"electrons_per_atom": 8.9, "centre_eV": -1.91, "lower_mark_eV": -3.4, "upper_mark_eV": -1.0}, "Ir 5d": {"electrons_per_atom": 8.1, "centre_eV": -3.32, "lower_mark_eV": -6.2, "upper_mark_eV": -1.1}, "Ga 4s": {"electrons_per_atom": 1.2, "centre_eV": -6.72, "lower_mark_eV": -9.9, "upper_mark_eV": -2.1}, "Ga 4p": {"electrons_per_atom": 2.4, "centre_eV": -3.52, "lower_mark_eV": -8.2, "upper_mark_eV": -0.7}}, "states_at_the_fermi_level_per_eV_per_atom": 0.44, "mean_states_per_eV_per_atom_in_ranges_from_the_fermi_level": {"−1.5 to 0 eV": 0.75, "−0.3 to 0 eV": 0.5, "0 to 0.3 eV": 0.35, "0 to 1.5 eV": 0.34}, "shares_at_the_fermi_level_percent": {"Ni 3d": 34, "Ga 4p": 30, "Ir 5d": 14, "Sr 4d": 8, "Ga 4s": 7, "the rest": 6}, "states_at_the_fermi_level_per_eV_per_atom_of_its_element": {"Sr 4d": 0.29, "Ni 3d": 0.6, "Ir 5d": 0.51, "Ga 4s": 0.066, "Ga 4p": 0.26}}, "ground_state": {"method": "r²SCAN", "program": "our DFT code", "energy_above_hull_meV_per_atom": 101, "magnetic_order": "none"}, "notes_on_the_results": {"notes": ["Within 1.5 eV of the Fermi level the density of states, per eV and atom and averaged over about 0.1 eV, is highest (2.02) at the lower end of that range. Within 1.5 eV of the Fermi level it is lowest (0.27) at +0.45 eV."]}, "run_times": {"this_property": ["Our DFT code, r²SCAN single point with density of states, 2 runs (8 atoms, 10×10×10 k-mesh, 19×19×19 k-mesh for the density of states): 26 to 43 s each on 16 vCPUs (AMD EPYC).", "Of these, the runs added for the analysis of the shells (methods run: r²SCAN) used 6.9 vCPU-minutes.", "Of these, the runs added for the analysis of the Fermi level (methods run: r²SCAN) used 11 vCPU-minutes.", "A calculation may also rest on runs that weren't added for it."]}}